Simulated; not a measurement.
{"formula": "KSr2Cd2Sb3", "space_group": "Pnma", "property": "band gap under pressure", "method": {"name": "r²SCAN+rVV10, from cells of slightly less and more volume with the shape and atoms relaxed, at 0 K", "program": "dft", "known_error": "In our tests of r²SCAN on nine mostly stiff crystals without moments, the gap's dE/d ln V was on average 1.0 eV from the measured one and its dE/dP 7 meV per GPa, though a soft crystal's error per GPa can be many times that."}, "notes": ["The remaining notes are on the crystal's structure and ground state.", "The ground state's band edges weren't searched for again with spin–orbit coupling, so its gap with that may be too wide. The ground state's two gaps alone don't show whether spin–orbit coupling has inverted the bands.", "With spin–orbit coupling a gap in r²SCAN+rVV10 is usually too narrow, unless the bands are inverted, so it needn't be nearer the real one than the gap without."], "caution": "Some of these results are doubtful; see the notes after them.", "structure": {"cell": {"a": 12.703, "b": 4.841, "c": 16.355}, "sites": [["K", "4c", 0.0923, 0.25, 0.0481], ["Sr", "4c", 0.1344, 0.25, 0.7823], ["Sr", "4c", 0.399, 0.25, 0.9251], ["Cd", "4c", 0.1308, 0.25, 0.2821], ["Cd", "4c", 0.1994, 0.25, 0.5779], ["Sb", "4c", 0.29, 0.25, 0.416], ["Sb", "4c", 0.3758, 0.25, 0.6928], ["Sb", "4c", 0.4202, 0.25, 0.1287]], "relaxed_in": "r²SCAN+rVV10", "starting_structure": "a calculated one from the Materials Project"}, "values": {"gap_slope_with_pressure_meV_per_GPa": -11.9, "gap_slope_with_log_volume_eV": 0.42, "least_direct_gap_slope_with_log_volume_eV": 0.42, "hydrostatic_bulk_modulus_GPa": 35.2}, "ground_state": {"method": "r²SCAN+rVV10", "program": "dft", "energy_above_hull_meV_per_atom": 0, "band_gap_eV": 0.45, "band_gap_with_spin_orbit_eV": 0.27, "magnetic_order": "none"}, "notes_on_the_results": {"notes": ["With 2% less and more volume (steps of 0.02 in ln V), and the shape and atoms relaxed, the pressure changes by +0.73 and −0.67 GPa, which is a bulk modulus of 35.2 GPa. Each 1% of volume changes a by 0.39%, b by 0.26% and c by 0.35%.", "The r²SCAN+rVV10 gap changes by −10 meV when squeezed and by +7 meV when stretched, so dE/d ln V is 0.42 eV and dE/dP is −11.9 meV per GPa.", "The gap stays direct, so the least direct gap has nearly the same slope.", "A slope of under 1 eV in the volume is within the method's error, so even its sign is unsure.", "Spin–orbit coupling may invert the bands, and these values, which leave it out, could then be far off.", "The remaining notes are on the crystal's structure and ground state.", "In r²SCAN+rVV10, a gap as narrow as this crystal's is often half the real one, or less."]}, "run_times": {"this_property": ["r²SCAN+rVV10 relaxation in a fixed cell, 6 runs (32 atoms, 48 k-points): from 39 s (1 step) to 2.2 min (5 steps) on 16 vCPUs (Intel Xeon), summing to 8.9 min.", "r²SCAN+rVV10 single point with band energies, 3 runs (32 atoms, bands at 24 k-points): from 55 s to 59 s (both of those: 24 k-points) on 16 vCPUs (Intel Xeon), summing to 2.9 min.", "Together these used 3.1 vCPU-hours."]}}